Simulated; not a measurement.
{"formula": "AgAu7Ga2", "space_group": "I4/mmm", "property": "band gap", "method": {"name": "HSE06, without phonons or spin–orbit coupling", "program": "dft", "known_error": "In our tests HSE06 closed several narrow gaps, of up to 0.3 eV, and an optical one of 0.75 eV. A zero can also be false where the real crystal has a lower symmetry."}, "structure": {"cell": {"a": 4.205, "c": 20.626}, "sites": [["Ag", "2a", 0, 0, 0], ["Au", "2b", 0, 0, 0.5], ["Au", "4d", 0, 0.5, 0.25], ["Au", "8g", 0, 0.5, 0.0981], ["Ga", "4e", 0, 0, 0.3264]], "relaxed_in": "r²SCAN", "starting_structure": "a calculated one from the Alexandria database"}, "values": {"band_gap_eV": 0.0, "band_gap_with_spin_orbit_eV": null}, "ground_state": {"method": "r²SCAN", "program": "dft", "energy_above_hull_meV_per_atom": 27, "band_gap_eV": 0.0, "band_gap_with_spin_orbit_eV": 0.0, "magnetic_order": "none"}, "notes_on_the_results": {"notes": ["HSE06 with spin–orbit coupling wasn't run, since so plain a metal would have no gap with it either."]}, "run_times": {"this_property": ["HSE06 single point with band energies (10 atoms, 147 k-points, bands at 10 k-points): 36 s on 16 vCPUs (AMD EPYC)."]}}